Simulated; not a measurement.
{"title": "Diffusion of Mg through IrO₂, by Ir vacancies", "series": ["Guests in IrO₂, on the Ir site", "Mg in conducting borides, oxides and phosphides, on a metal's site"], "method": "Plane-wave PAW DFT in our DFT code, in a neutral periodic cell of the ideal crystal, of fixed size, at 0 K, with no zero-point energy or spin–orbit coupling. The learned potentials PET-MAD-S 1.6 and PET-OMat-S 1.0 proposed starting structures, and give none of the values. r²SCAN relaxed them with quicker settings: a 2×2×2 k-mesh, a smearing of 0.2 eV, coarser grids, larger cores for a host's late metals, and plane waves that fade out around 390 eV. r²SCAN's energies are single points at those structures, on a 5×5×5 mesh (interpolated from a coarser one) with that cutoff at 570 eV and a search for lower electronic and magnetic states, and are extrapolated from a smearing of 0.1 eV to none. PBEsol, RPBE and optB86b-vdW gave single points on the coarse mesh, with spin only where r²SCAN has moments and with those structures stretched to each one's own lattice, and take r²SCAN's correction for the mesh.", "search": "As the barrier was high, each potential led a search of its own. In the one that is kept, the potential found 19 forms and tried 160 paths between them. Over both, r²SCAN made 47 relaxations, screened the saddles that could matter by single points, and made 47 climbing-image elastic bands, from bent starts. No saddle's vibrations were calculated. The search allows one vacancy, within 5.7 Å of the guest, and at most one host atom on a wrong site, so it leaves out clusters of vacancies. This is diffusion through the perfect lattice, while in a real film grain boundaries are often much faster.", "definitions": "The migration barrier is the highest saddle of the lowest path found on which the guest can travel without end, over the defect's lowest form. The pair has to travel as a whole, so the vacancy must also get round the guest, or leave it and come back. A binding energy is positive where the two attract. The activation energies are the highest saddle over the lone guest on its site, with and without the cost of making the vacancy, and hold at low temperature while few guests are paired. But where a vacancy costs less than the binding energy, most guests on these sites are paired in equilibrium, so the one with equilibrium vacancies counts from the pair, and equals the migration barrier. Clusters aren't allowed for. A guest that prefers another sort of site has to pay that difference too. A removed host atom goes to a reservoir at either of two limits. Each is where the host meets that pure element (face-centred cubic Ir; O₂ gas) or, if that comes first, where the other element's vacancies cost nothing. Each method has its own limits, which are named as in r²SCAN. These are outer bounds, which ignore antisites, the host's other compounds and any that the guest would form. A relaxation volume is by how much the defect would swell the crystal at a fixed shape (which the bulk modulus also assumes), and directions are on the conventional cell's three axes.", "known_errors": "Against measurements, the main method's activation energies with equilibrium vacancies, taken at a pure element's chemical potential or midway between the two and not at these records' narrower limits, were 51% off on average (2.25 eV, and at worst 101% too high, for Mo in MoSi₂) for 10 cases in TiC, ZrC, NbC, NiAl, MoSi₂, TiSi₂, CoSi₂ and TiN, and 9 were too high. That misses our mark for the values. The other functionals erred alike. The cell's size and the search's limits explain a part. The rest, which wasn't tested, is probably that real samples are off stoichiometry, and diffuse by clusters of defects or along boundaries. So diffusion in a real film may be many decades faster. The barrier wasn't checked apart from the other terms. In tests, a final mesh 1.6 times as dense moved 9 barriers by 0.01 eV on average (0.4% of their size, and 0.03 eV at most), and 21 vacancies' formation energies by 0.03 eV on average (1.4% of their size, and 0.13 eV at most). Cells of twice the size moved 14 barriers by 0.09 eV on average (3.0% of their size, and 0.39 eV at most), and 12 vacancies' formation energies by 0.07 eV on average (2.3% of their size, and 0.29 eV at most). VASP in our DFT code's place moved 7 barriers by 0.01 eV on average (0.3% of their size, and 0.02 eV at most), and 4 vacancies' formation energies by 0.01 eV on average (0.3% of their size, and 0.02 eV at most). The search can miss a lower path or form. Of 53 routes that a test searched again, twice as hard and with other potentials, 4 ended with a saddle or a resting form over 0.1 eV lower, and 2 with one that much higher, by up to 23% of the barrier. Binding energies are less sure in proportion. The denser mesh moved 7 of them by 0.03 eV on average (9% of their size, and 0.06 eV at most), and the larger cells moved 10 by 0.04 eV (10%, and 0.14 eV at most).", "doubts": ["Some of these results are doubtful; see the notes after them."], "host": {"name": "IrO₂", "structure": "rutile", "space_group": "P4_2/mnm (136)", "r²SCAN lattice constants, Å": [4.488, 4.488, 3.161], "r²SCAN bulk modulus, GPa": 305, "supercell": "144 sites, at least 12.69 Å from their images", "formation energy, eV per atom": {"r²SCAN": -0.95, "PBEsol": -0.88, "RPBE": -0.61, "optB86b-vdW": -0.95}, "r²SCAN mean Bader charges, e": {"Ir": 1.86, "O": -0.93}, "r²SCAN chemical potentials, in eV from the pure elements'": {"Ir-rich": {"Ir": 0.0, "O": -1.43}, "O-rich": {"Ir": -2.86, "O": 0.0}}}, "values": {"migration barrier, eV": {"r²SCAN": 4.23, "PBEsol": 4.13, "RPBE": 3.68, "optB86b-vdW": 4.02}, "vacancy's formation energy, eV": {"against pure Ir": {"r²SCAN": 3.88, "PBEsol": 2.99, "RPBE": 2.2, "optB86b-vdW": 3.08}, "Ir-rich": {"r²SCAN": 3.88, "PBEsol": 2.99, "RPBE": 2.2, "optB86b-vdW": 3.08}, "O-rich": {"r²SCAN": 1.02, "PBEsol": 0.34, "RPBE": 0.38, "optB86b-vdW": 0.24}}, "activation energy with equilibrium vacancies, eV": {"Ir-rich": {"r²SCAN": 8.09, "PBEsol": 7.1, "RPBE": 5.86, "optB86b-vdW": 7.09}, "O-rich": {"r²SCAN": 5.23, "PBEsol": 4.45, "RPBE": 4.04, "optB86b-vdW": 4.25}}, "binding energy of the lowest pair, eV": {"r²SCAN": 0.02, "PBEsol": 0.01, "RPBE": 0.02, "optB86b-vdW": 0.01}, "activation energy at a fixed concentration of vacancies, eV": {"r²SCAN": 4.21, "PBEsol": 4.11, "RPBE": 3.66, "optB86b-vdW": 4.01}, "r²SCAN binding energy of a pair 5.49 Å apart, eV": 0.02, "the path's highest hop that moves the guest": {"in which": "the guest moves 2.26 Å", "its top over the lowest pair, eV": {"r²SCAN": 2.32, "PBEsol": 2.18, "RPBE": 2.01, "optB86b-vdW": 2.19}}, "directions": "That barrier is for travel along [1 -1 0] or any equivalent. A vacancy that goes further than 5.7 Å from the guest wasn't tried, and might open more directions at that barrier.", "migration barrier within the (0 0 1) plane or any equivalent (an upper bound), eV": {"r²SCAN": 4.97, "PBEsol": 4.74, "RPBE": 4.15, "optB86b-vdW": 4.6}, "migration barrier in all three dimensions (an upper bound), eV": {"r²SCAN": 5.07, "PBEsol": 5.01, "RPBE": 4.41, "optB86b-vdW": 4.83}, "agreement": "r²SCAN, PBEsol, RPBE and optB86b-vdW put the migration barrier from 3.68 to 4.23 eV, a spread of 13% of r²SCAN's value."}, "rates": {"about": "Each is log₁₀ of a rate in s⁻¹, as ν exp(−E/kT) with that functional's energy. ν is 5.5 THz, the frequency in a sine-shaped well of the limiting hop's r²SCAN height, length and mass. That leaves out the entropy and the number of equivalent hops, which can add two or more decades, and an error of 0.1 eV is 0.75 decades at 400 °C.", "one pair's passages over the highest saddle": {"100 °C": {"r²SCAN": -44.4, "PBEsol": -43.0, "RPBE": -37.0, "optB86b-vdW": -41.6}, "400 °C": {"r²SCAN": -18.9, "PBEsol": -18.2, "RPBE": -14.8, "optB86b-vdW": -17.4}, "800 °C": {"r²SCAN": -7.1, "PBEsol": -6.6, "RPBE": -4.6, "optB86b-vdW": -6.1}}}, "the lowest form, in r²SCAN": {"form": "The guest is on a site of Ir, 0.0 Å from its centre. Empty site: Ir (5.5 Å from the guest).", "guest's nearest atoms' distances, Å": {"O": [2.01, 2.01, 2.03, 2.03, 2.04, 2.04]}, "guest's Bader charge, e": 1.76, "guest's Bader volume, Å³": 4.4, "guest's moment, μB": 0.0, "relaxation volume, Å³": -4.4, "atoms around the guest (x y z from it, Å)": "O 1.43 1.41 0.00; O -1.42 -1.43 0.00; O -0.87 0.87 -1.61; O 0.88 -0.87 1.61; O 0.88 -0.88 -1.61; O -0.89 0.87 1.61; Ir 0.00 0.00 3.13; Ir 0.00 0.00 -3.13; O -1.38 3.09 0.03; O -3.09 1.38 -0.01; O 3.09 -1.38 0.00; O 1.38 -3.10 -0.01"}, "the highest saddle, in r²SCAN": {"on a hop in which": "an atom of Ir moves 1.88 Å", "that atom's nearest atoms' distances, Å": {"O": [1.78, 1.9, 1.97, 2.13]}, "guest's nearest atoms' distances, Å": {"O": [1.93, 1.97, 2.01, 2.04, 2.04, 2.05]}, "guest's Bader charge, e": 1.76, "guest's Bader volume, Å³": 4.3, "guest's moment, μB": 0.0, "relaxation volume, Å³": -0.9, "atoms around the guest (x y z from it, Å)": "O -1.31 -1.42 0.05; O -0.76 0.90 -1.58; O 1.56 1.26 -0.08; O 0.97 -0.89 -1.56; O -0.74 0.90 1.67; O 1.05 -0.78 1.58; Ir 2.53 0.73 1.46; Ir 0.14 0.02 -3.09; Ir 0.10 0.02 3.19; O -2.95 1.40 0.05; O -1.25 3.13 0.05; O 3.16 -1.30 0.09; O 1.53 -3.08 0.05; Ir -2.12 -2.26 -1.52; Ir -2.10 2.27 -1.55; Ir -2.12 -2.25 1.62; Ir -2.10 2.26 1.64"}, "path": {"about": "Energies here are r²SCAN's with the quicker settings, over form A, which is the lowest with the final ones. These hops can be repeated without end, and each round advances the guest by 3.17 Å along [1 -1 0] on average.", "forms": {"A": {"energy, eV": 0.0, "form": "The guest is on a site of Ir, 0.0 Å from its centre. Empty site: Ir (5.5 Å from the guest)."}, "B": {"energy, eV": 0.06, "form": "The guest is on a site of Ir, 0.0 Å from its centre. Empty site: Ir (4.5 Å from the guest)."}, "C": {"energy, eV": 2.27, "form": "The guest lies off the sites, 1.63 Å from the nearest. Empty sites: Ir (2.2 Å from the guest), Ir (2.3 Å from the guest)."}, "D": {"energy, eV": 4.06, "form": "The guest is on a site of Ir, 0.16 Å from its centre. Empty or shared sites: Ir (3.6 Å from the guest), Ir (4.6 Å from the guest). An atom of Ir (3.0 Å from the guest) lies off the sites, 1.82 Å from an atom of O."}, "E": {"energy, eV": 2.32, "form": "The guest is on a site of Ir, 0.03 Å from its centre. Empty or shared sites: Ir (3.5 Å from the guest), Ir (4.5 Å from the guest). An atom of Ir (3.7 Å from the guest) lies off the sites, 1.84 Å from an atom of O."}, "F": {"energy, eV": 0.64, "form": "The guest is on a site of Ir, 0.04 Å from its centre. Empty site: Ir (3.6 Å from the guest)."}}, "hops": [{"from": "B", "to": "C", "in which": "the guest moves 2.26 Å", "top, eV": 2.33}, {"from": "C", "to": "B", "in which": "the guest moves 2.26 Å", "top, eV": 2.33}, {"from": "B", "to": "D", "in which": "an atom of Ir moves 1.88 Å", "top, eV": 4.32}, {"from": "D", "to": "E", "in which": "an atom of Ir moves 1.74 Å", "top, eV": 4.13}, {"from": "E", "to": "F", "in which": "an atom of Ir moves 1.24 Å", "top, eV": 3.11}, {"from": "F", "to": "E", "in which": "an atom of Ir moves 1.24 Å", "top, eV": 3.11}, {"from": "E", "to": "D", "in which": "an atom of Ir moves 1.74 Å", "top, eV": 4.13}, {"from": "D", "to": "B", "in which": "an atom of Ir moves 1.88 Å", "top, eV": 4.32}]}, "notes_on_the_results": {"doubts": ["The final run for the highest saddle fell 0.10 eV into another electronic or magnetic state, and the atoms weren't relaxed again.", "The final run for another saddle fell 0.06 eV into another electronic or magnetic state, and the atoms weren't relaxed again."]}, "run_times": ["r²SCAN relaxation of the perfect supercell, in our DFT code (144 atoms): 59 s on 16 vCPUs (AMD EPYC).", "r²SCAN single points at the full cutoff, on the fine mesh with a search for lower electronic states, and on the coarse mesh, in our DFT code, 2 runs (143 to 144 atoms): 539 to 2,387 s each on 32 vCPUs (AMD EPYC).", "single points in PBEsol, RPBE, optB86b-vdW, in our DFT code, 2 runs (143 to 144 atoms): 159 to 240 s each on 8 vCPUs (AMD EPYC).", "relaxations of a reference crystal or molecule in each functional, in our DFT code, 8 runs (1 to 6 atoms): 7 to 46 s each on 8 vCPUs (AMD EPYC, AMD EPYC 9755).", "a search for forms and paths with the learned potential PET-MAD-S 1.6, which only proposes structures (143 atoms): 4,373 s on 8 vCPUs (AMD EPYC).", "a stretch of the search for the lowest path, which is many r²SCAN relaxations and elastic bands, in our DFT code, 2 runs (143 atoms): 743 to 917 s each on one H100.", "a search for forms and paths with the learned potential PET-OMat-S 1.0, which only proposes structures (143 atoms): 2,564 s on 8 vCPUs (Intel Xeon).", "r²SCAN single points at the full cutoff, on the fine mesh with a search for lower electronic states, and on the coarse mesh, in our DFT code, 8 runs (143 to 144 atoms): 56 to 252 s each on one H100.", "single points in PBEsol, RPBE, optB86b-vdW, in our DFT code, 2 runs (143 to 144 atoms): 24 to 220 s each on one H100.", "a search for single sites' forms with the learned potential PET-MAD-S 1.6, which only proposes structures, 2 runs (143 to 144 atoms): 176 to 1,328 s each on 4 vCPUs (AMD EPYC).", "r²SCAN relaxations of one site, in our DFT code, 2 runs (143 to 144 atoms): 71 to 124 s each on 8 vCPUs (AMD EPYC, Intel Xeon 6975P-C)."]}